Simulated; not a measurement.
{"formula": "MgNiSi2", "space_group": "Cmcm", "property": "Bader charges", "method": {"name": "r²SCAN, with Bader's analysis of the density", "program": "our DFT code", "known_error": "In our tests on over 100 crystals, our DFT code's and VASP's mean charges of an element differed by 0.01 e in the median, and by about 0.3 e at most, in perchlorates, where our DFT code's match a calculation with all the electrons."}, "notes": ["A Bader charge is not an oxidation state: in a salt it's usually smaller, and in an alloy it also counts how the atoms share the space.", "Our own script averages the atoms' charges, and gives any maximum of the density on a bond between two like atoms of a non-metal or metalloid to those atoms.", "Electrons between the atoms, as in an electride, count as an atom's unless the density has a maximum there."], "values": {"mean_charges_e": {"Mg": 1.62, "Ni": -1.13, "Si": -0.25}, "mean_basin_volumes_Å3": {"Mg": 5.5, "Ni": 15.5, "Si": 17.2}}, "structure": {"cell": {"a": 3.682, "b": 8.921, "c": 6.743}, "sites": [["Mg", "4c", 0, 0.0656, 0.25], ["Ni", "4c", 0, 0.7855, 0.25], ["Si", "8f", 0, 0.3547, 0.0484]], "relaxed_in": "r²SCAN", "starting_structure": "a calculated one from the Alexandria database"}, "ground_state": {"method": "r²SCAN", "program": "our DFT code", "energy_above_hull_meV_per_atom": 64, "magnetic_order": "none"}, "notes_on_the_results": {"notes": ["The remaining notes are on the crystal's structure and ground state.", "Another structure of this formula, one from Alexandria in space group P2_1/m, lies 29 meV per atom below the crystal."]}, "run_times": {"this_property": ["Our DFT code, r²SCAN single point with Bader charges (8 atoms, 800 k-points): 35 s on 4 vCPUs (AMD EPYC)."]}}